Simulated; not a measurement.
{"material": "amorphous Nb₆₅Ti₃₅ oxide", "family": "optical oxide films and glasses", "design": {"base": "Nb", "second": "Ti", "second_percent": 35, "third": null, "third_percent": 0, "fourth": null, "fourth_percent": 0}, "nominal_atomic_percent": {"Nb": 19.55, "O": 69.92, "Ti": 10.53}, "method": "One cell of this glass, which learned potentials quenched from the melt and DFT then relaxed. One cell's values scatter about the glass's. Springs kept the hot anions from pairing. So fast a quench leaves more disorder than a real glass has, and the composition may really crystallise or unmix. VASP then calculated the cells in r²SCAN+rVV10 at one k-point, without spin. A cell counts as relaxed if no force is over 0.15 eV/Å. A learned potential proposes how the ions follow a strain or a field, and directions in which it slides are pinned. That can leave one cell's modulus a fifth too high. The moduli are Voigt's averages, an upper bound. Neighbours are counted within 1.32 times the cation's usual distance to its three nearest anions, and their means are over the cations. The mean bond length averages each kind of bond's median. The formation energy is from the elements' crystals and molecules, whose runs had their own cutoff and k-meshes, with no correction. The electrons' responses are plain r²SCAN's. The spectrum is of independent electrons on a finer mesh, with the empty bands raised by HSE06's shift. Tauc's line is fitted where α is 30,000 to 200,000 per cm, and no gap is given where it ends well below the cells' lowest transitions. The index is at 633 nm, from ε∞ in a finite field, with that spectrum's dispersion.", "check_against_measurements": {"summary": "Against measurements on dense films and bulk glasses of oxides and oxynitrides, this method's mean error, and its root-mean-square error in a change, were: density 1% low and 5% (45 cases); Young's modulus 18% low and 21% (29 cases); index 1% high and 3% (34 cases); dielectric constant κ 3% low and 37% (76 cases); Tauc gap 13% low and 23% (31 cases, and 1 with no value). Over amorphous materials of all sorts, they were 1% high and 2% for 50 bond lengths, and 1% high and 13% for 53 coordination numbers. No formation energy or thermal conductivity was compared.", "properties": {"density": {"bar": "met", "least_change_taken_as_resolved": "12%"}, "Young's modulus": {"bar": "missed, with an error in a change of 21% (23% among films), against a bar of 11% and 64% for predicting no change", "least_change_taken_as_resolved": "26%"}, "refractive index": {"bar": "missed, with an error in a change of 4.1% among films, against a bar of 3.5% and 19% for predicting no change", "least_change_taken_as_resolved": "7%"}, "dielectric constant κ": {"bar": "missed, with an error in a change of 37% (45% among films), against a bar of 15% and 90% for predicting no change", "least_change_taken_as_resolved": "57%"}, "Tauc gap": {"bar": "missed, with an error in a change of 23%, against a bar of 9% and 39% for predicting no change", "least_change_taken_as_resolved": "26%"}, "mean bond length": {"bar": "missed, with an error in a change of 2.7% among films, against a bar of 2% and 22% for predicting no change", "least_change_taken_as_resolved": "4%"}, "mean coordination number": {"bar": "missed, with an error in a change of 13% (15% among films), against a bar of 10% and 69% for predicting no change", "least_change_taken_as_resolved": "17%"}}}, "doubts": [], "atoms_in_the_cell": {"Nb": 20, "O": 72, "Ti": 11}, "density_g_per_cm3": 4.261, "youngs_modulus_gpa": 79.268, "mean_coordination": 5.419, "mean_bond_length_angstrom": 1.925, "formation_energy_ev_per_atom": -2.99, "static_dielectric_constant": 26.957, "refractive_index": 2.262, "tauc_gap_ev": 4.14, "bulk_modulus_gpa": 49.874, "shear_modulus_gpa": 32.09, "electronic_dielectric_constant": 4.828, "hse06_gap_between_levels_at_gamma_ev": 4.145, "failures": [], "structure_from_the_learned_potential": {"cubic_cell_side_angstrom": 11.095, "positions_angstrom": {"Nb": [[9.586, 4.617, 0.601], [7.117, 7.535, 10.713], [11.084, 1.922, 7.236], [0.15, 9.263, 6.163], [7.575, 9.897, 3.81], [3.908, 11.055, 4.276], [8.252, 1.799, 5.908], [5.454, 2.457, 2.503], [2.716, 9.179, 8.774], [3.131, 2.984, 4.683], [8.493, 1.598, 1.835], [3.77, 7.724, 0.236], [5.072, 5.498, 6.419], [5.63, 11.087, 7.542], [3.437, 7.449, 3.681], [7.702, 8.03, 6.904], [0.275, 5.425, 8.356], [5.411, 1.888, 10.441], [10.99, 10.562, 2.676], [6.902, 4.423, 9.161]], "O": [[2.878, 9.449, 10.9], [1.647, 10.453, 2.265], [10.395, 8.769, 2.383], [7.264, 1.851, 3.244], [6.657, 0.205, 9.403], [2.154, 11.037, 9.087], [10.188, 6.68, 9.079], [10.325, 2.028, 5.612], [4.916, 1.732, 4.246], [5.096, 6.947, 2.843], [2.452, 1.135, 4.538], [6.694, 4.58, 7.375], [3.089, 7.459, 9.481], [11.078, 3.637, 0.237], [6.329, 6.221, 9.692], [0.391, 1.671, 9.435], [10.66, 3.787, 7.89], [5.198, 3.894, 9.84], [3.235, 9.23, 4.258], [3.857, 5.826, 0.147], [2.029, 1.549, 0.715], [5.564, 8.431, 0.166], [8.808, 10.902, 2.474], [7.185, 2.563, 9.538], [4.403, 3.838, 5.831], [4.146, 0.318, 2.305], [8.597, 4.746, 10.076], [0.483, 8.975, 9.371], [8.964, 8.213, 0.009], [9.077, 1.522, 11.019], [1.908, 6.418, 3.644], [2.915, 7.915, 1.828], [9.408, 10.462, 9.354], [8.854, 3.535, 1.917], [6.584, 1.483, 6.724], [4.37, 11.022, 6.128], [1.701, 4.108, 4.998], [6.17, 4.187, 2.476], [4.519, 1.509, 8.521], [6.091, 7.214, 6.929], [8.022, 8.583, 5.061], [4.335, 0.417, 10.795], [3.647, 3.488, 3.042], [6.675, 1.56, 0.935], [11.05, 10.391, 4.553], [0.08, 0.024, 7.374], [4.07, 5.437, 8.001], [8.177, 3.54, 5.264], [8.642, 6.366, 6.518], [0.112, 10.942, 0.194], [8.367, 0.195, 5.014], [7.854, 8.158, 8.907], [10.257, 6.174, 1.277], [5.823, 10.216, 3.961], [1.588, 5.302, 9.597], [10.338, 5.154, 4.669], [3.982, 6.602, 5.337], [6.513, 5.583, 4.776], [7.479, 6.35, 1.05], [8.43, 6.295, 3.35], [6.913, 9.881, 7.057], [10.611, 1.422, 2.125], [1.834, 9.05, 7.049], [4.418, 9.665, 8.372], [1.917, 2.222, 7.152], [7.638, 8.634, 2.383], [4.561, 2.689, 0.826], [1.128, 6.028, 6.868], [9.008, 1.626, 7.764], [9.777, 8.758, 7.276], [2.843, 3.172, 9.745], [0.24, 7.749, 5.204]], "Ti": [[8.538, 5.344, 5.033], [6.574, 5.889, 2.956], [8.322, 0.926, 9.415], [2.992, 0.001, 0.923], [9.115, 7.559, 1.946], [3.442, 4.94, 9.682], [9.766, 8.452, 9.322], [0.184, 10.836, 9.49], [2.689, 1.737, 8.735], [0.307, 1.762, 0.346], [0.832, 5.797, 5.016]]}}, "structure_relaxed_by_dft": {"cubic_cell_side_angstrom": 11.128, "positions_angstrom": {"Nb": [[9.554, 4.673, 0.616], [7.154, 7.509, 10.747], [0.046, 1.875, 7.368], [0.12, 9.31, 6.194], [7.606, 9.926, 3.786], [3.945, 11.089, 4.236], [8.367, 1.796, 5.909], [5.443, 2.494, 2.485], [2.66, 9.277, 8.791], [3.146, 2.99, 4.696], [8.499, 1.602, 1.854], [3.787, 7.766, 0.206], [5.114, 5.5, 6.406], [5.685, 0.039, 7.518], [3.452, 7.46, 3.662], [7.737, 8.049, 6.919], [0.321, 5.398, 8.425], [5.445, 1.973, 10.485], [11.018, 10.618, 2.667], [6.976, 4.438, 9.155]], "O": [[2.943, 9.544, 10.966], [1.661, 10.543, 2.285], [10.445, 8.806, 2.395], [7.243, 1.824, 3.225], [6.64, 0.244, 9.45], [2.008, 11.088, 9.17], [10.273, 6.668, 9.134], [10.408, 2.018, 5.722], [4.925, 1.738, 4.215], [5.138, 6.968, 2.855], [2.483, 1.13, 4.534], [6.749, 4.575, 7.368], [3.071, 7.576, 9.507], [11.018, 3.67, 0.202], [6.35, 6.201, 9.727], [0.097, 1.621, 9.532], [10.739, 3.762, 7.962], [5.276, 3.907, 9.896], [3.284, 9.246, 4.221], [3.906, 5.877, 0.083], [1.911, 1.602, 0.708], [5.608, 8.422, 0.153], [8.834, 10.912, 2.456], [7.252, 2.594, 9.599], [4.449, 3.829, 5.831], [4.139, 0.345, 2.214], [8.648, 4.814, 10.069], [0.461, 8.991, 9.424], [9.006, 8.188, 0.016], [9.04, 1.471, 11.102], [1.91, 6.439, 3.691], [2.918, 7.884, 1.811], [9.363, 10.444, 9.428], [8.824, 3.549, 1.904], [6.662, 1.462, 6.692], [4.452, 11.039, 6.068], [1.732, 4.108, 5.082], [6.191, 4.2, 2.475], [4.709, 1.667, 8.422], [6.126, 7.216, 6.937], [8.023, 8.632, 5.08], [4.051, 0.692, 10.571], [3.637, 3.532, 3.055], [6.619, 1.556, 0.936], [11.071, 10.403, 4.55], [0.021, 11.092, 7.452], [4.123, 5.431, 8.022], [8.245, 3.53, 5.239], [8.68, 6.384, 6.518], [0.039, 10.945, 0.29], [8.421, 0.194, 4.992], [7.897, 8.09, 8.942], [10.304, 6.184, 1.321], [5.852, 10.277, 3.877], [1.668, 5.295, 9.642], [10.397, 5.16, 4.686], [4.03, 6.598, 5.32], [6.551, 5.586, 4.783], [7.557, 6.298, 1.04], [8.469, 6.313, 3.366], [6.944, 9.888, 7.145], [10.591, 1.463, 2.179], [1.821, 9.113, 7.059], [4.329, 9.883, 8.384], [1.95, 2.058, 7.311], [7.671, 8.62, 2.389], [4.532, 2.757, 0.82], [1.15, 6.023, 6.929], [9.015, 1.601, 7.796], [9.781, 8.76, 7.321], [2.901, 3.129, 9.73], [0.226, 7.761, 5.288]], "Ti": [[8.594, 5.35, 5.039], [6.616, 5.912, 2.965], [8.329, 0.916, 9.441], [2.928, 0.065, 0.891], [9.188, 7.589, 1.95], [3.505, 4.905, 9.689], [9.796, 8.424, 9.348], [0.086, 10.844, 9.602], [2.942, 1.613, 8.846], [0.186, 1.792, 0.361], [0.853, 5.805, 5.072]]}}, "run_times": ["melt and quench on the learned potential PET-MAD-S 1.6 (with VASP's single points, to correct its pressure), 5 runs (100 to 103 atoms): 4,369 to 9,290 s each on 4 vCPUs (AMD EPYC, Intel Xeon).", "r²SCAN+rVV10 relaxation in VASP, 6 runs (100 to 103 atoms): 605 to 2,819 s each on 16 vCPUs (AMD EPYC, Intel Xeon).", "r²SCAN response to a field in VASP, 4 runs (100 to 103 atoms): 2,321 to 4,018 s each on 16 vCPUs (AMD EPYC, Intel Xeon).", "r²SCAN response to a field in VASP (again, by damped steps, as the Born charges had missed their sum rule), 2 runs (103 atoms): 5,253 to 7,002 s each on 16 vCPUs (AMD EPYC).", "r²SCAN+rVV10 force constants in VASP, 4 runs (100 to 103 atoms): 694 to 1,014 s each on 16 vCPUs (AMD EPYC, Intel Xeon).", "r²SCAN+rVV10 elastic constants in VASP, 6 runs (100 to 103 atoms): 1,095 to 3,212 s each on 16 vCPUs (AMD EPYC, Intel Xeon).", "HSE06 levels in VASP, 4 runs (100 to 103 atoms): 288 to 528 s each on 16 vCPUs (AMD EPYC, Intel Xeon).", "r²SCAN optical spectrum in VASP, 4 runs (100 to 103 atoms): 753 to 1,361 s each on 16 vCPUs (AMD EPYC, Intel Xeon).", "melt and quench on the learned potential PET-MAD-S 1.6 (103 atoms): 4,792 s on 4 vCPUs (Intel Xeon).", "r²SCAN response to a field in VASP (again, by damped steps, as the Born charges had missed their sum rule), with no result: 7,841 s on 16 vCPUs (AMD EPYC)."]}